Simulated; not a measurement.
{"formula": "NaBiCoF6", "space_group": "P-31c", "property": "electric field gradients and quadrupole couplings", "method": {"name": "r²SCAN+U (U = 2.3 eV on Co)", "program": "dft", "known_error": "In our tests on 74 crystals, none a known magnet or with a U, 83 quadrupole couplings lay typically 10% from the measured ones, but small ones can be far off, and in four salts with nearly degenerate d orbitals Fe's Mössbauer splittings were mostly 1.6 to 3 times too large."}, "notes": ["The gradients are for atoms at rest. Vzz is the tensor's principal value of largest size. A coupling is the size of eQVzz/h, for the isotope's tabulated quadrupole moment Q (Stone, IAEA, INDC(NDS)-0833, 2021, and for Bi arXiv:2503.19488). The gradients are calculated with harder PAW data than usual, which can change the gradients at elements other than Bi by about a tenth.", "Spin–orbit coupling is left out, which can move the gradients at and beside Bi. In our tests it moved some heavy elements' by next to nothing, and Bi's in Bi₂Se₃ by over half.", "The gradients are those of the magnetic state, whose order, uneven filling of the orbitals or slight distortion can give a site a gradient or an asymmetry that the structure's symmetry forbids. Where it makes a site's atoms differ, the largest is given. An NQR line leaves out the hyperfine field of that order, which would split it.", "The remaining notes are on the crystal's structure and ground state.", "In our tests on five chlorides and bromides, the gap in r²SCAN with a U was up to 1.5 eV too narrow. We have tested no fluoride, whose gap may be several eV too narrow.", "With spin–orbit coupling a gap in r²SCAN+U is usually too narrow, so it needn't be nearer the real one than the gap without.", "r²SCAN+U can choose the wrong magnetic order, or give one to a crystal that really has none."], "caution": "The crystal's structure or ground state is in some doubt; see the notes after the results.", "values": {"sites": {"Na": {"Vzz_1e21_V_per_m2": 0.44, "asymmetry": 0.0, "isotope": "23Na", "quadrupole_coupling_size_MHz": 1.12, "highest_NQR_line_MHz": 0.559}, "Bi": {"Vzz_1e21_V_per_m2": -1.63, "asymmetry": 0.05, "Vzz_axis": "along c", "isotope": "209Bi", "quadrupole_coupling_size_MHz": 16.7, "highest_NQR_line_MHz": 2.78}, "Co": {"Vzz_1e21_V_per_m2": 9.86, "asymmetry": 0.0, "isotope": "59Co", "quadrupole_coupling_size_MHz": 100, "highest_NQR_line_MHz": 21.5}, "F": {"Vzz_1e21_V_per_m2": 7.59, "asymmetry": 0.39}}}, "structure": {"cell": {"a": 5.501, "c": 9.769}, "sites": [["Na", "2c", "1/3", "2/3", 0.25], ["Bi", "2b", 0, 0, 0], ["Co", "2d", "2/3", "1/3", 0.25], ["F", "12i", 0.0282, 0.354, 0.6335]], "relaxed_in": "r²SCAN+U (U = 2.3 eV on Co)", "starting_structure": "a calculated one from the Alexandria database"}, "ground_state": {"method": "r²SCAN+U", "program": "dft", "energy_above_hull_meV_per_atom": 43, "magnetic_order": "antiferromagnetic"}, "notes_on_the_results": {"notes": ["Among the atoms of Bi, Vzz lies along 2 different directions.", "By Löwdin's projections, Bi's p orbital along the axis of Vzz holds 0.41 electrons, and the two across it 0.39 each on average. These counts move charge from anions to cations, so they compare only between sites with like neighbours, and to about 0.03 electron. In our tests an imbalance of under 0.2 electron followed the gradient poorly.", "The remaining notes are on the crystal's structure and ground state.", "The electrons with a U may settle in several states, and this is the lowest that a search found in this cell.", "The ground state's band edges weren't searched for again with spin–orbit coupling, so its gap with that may be too wide."]}, "run_times": {"this_property": ["r²SCAN+U single point with electric field gradients (36 atoms, 96 k-points, spin-polarised, 800 eV cutoff): 2.9 min on 16 vCPUs (Intel Xeon).", "r²SCAN+U single point (36 atoms, 96 k-points, spin-polarised): 2.0 min on 16 vCPUs (Intel Xeon).", "Together these used 79 vCPU-minutes."]}}